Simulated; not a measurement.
{"formula": "Na3LaBi2S6", "space_group": "C2/m", "property": "band gap", "method": {"name": "HSE06, without phonons or spin–orbit coupling, but for the values that name the coupling", "program": "dft", "known_error": "In our tests on 56 compounds of Tl, Pb or Bi, HSE06 without spin–orbit coupling missed the measured gap by 0.5 eV on average, and was usually too wide."}, "notes": ["HSE06's band edges were sought on its k-mesh, at points where the ground state's bands lie at or near their edges, and where its own levels pointed to a narrower gap. So a place that symmetry doesn't fix is usually taken from those bands, and is only rough.", "The change that spin–orbit coupling makes to the gap is from HSE06 made self-consistent with it.", "In our tests on 16 gaps under 4 eV, HSE06 with the coupling was 0.2 eV narrower than measured on average, and it can be 1 eV narrower in an ionic crystal.", "Coordinates of k are in the reciprocal axes of the conventional cell."], "values": {"band_gap_eV": 2.96, "gap_type": "indirect", "valence_top_at": "zone-boundary point k = (0, 1, 0)", "conduction_bottom_at": "near k = (0.01, 0, 0.23)", "least_direct_gap_eV": 3.1, "least_direct_gap_at": "zone-boundary point k = (0, 0, 0.5)", "band_gap_with_spin_orbit_eV": 2.28, "least_direct_gap_with_spin_orbit_eV": 2.42}, "structure": {"cell": {"a": 7.108, "b": 12.315, "c": 7.106, "beta": 109.43}, "sites": [["Na", "2a", 0, 0, 0], ["Na", "4g", 0, 0.33, 0], ["La", "2d", 0, 0.5, 0.5], ["Bi", "4h", 0, 0.1665, 0.5], ["S", "4i", 0.2405, 0, 0.7395], ["S", "8j", 0.2485, 0.3303, 0.7376]], "relaxed_in": "r²SCAN", "starting_structure": "a calculated one from the Alexandria database"}, "ground_state": {"method": "r²SCAN", "program": "dft", "energy_above_hull_meV_per_atom": 0, "band_gap_eV": 2.63, "band_gap_with_spin_orbit_eV": 1.96, "magnetic_order": "none"}, "run_times": {"this_property": ["HSE06 single point with band energies, 2 runs (12 atoms): 9 s (18 k-points, bands at 2 k-points) and 17 s (36 k-points, bands at 9 k-points) on 16 vCPUs (AMD EPYC).", "HSE06+SOC single point with band energies (12 atoms, 18 k-points, bands at 2 k-points): 63 s on 16 vCPUs (AMD EPYC).", "Together these used 24 vCPU-minutes."]}}